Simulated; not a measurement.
{"formula": "K2MnGeBr6", "space_group": "R-3", "property": "relaxed structure and formation energy", "method": {"name": "r²SCAN+U+rVV10 (U = 1.7 eV on Mn)", "program": "dft", "known_error": "On oxides and halides with a U in our tests, it missed measured formation enthalpies by 0.03 eV per atom and volumes by 2% on average. Its competing phases and elements may have used any of our builds. Put on one zero, their energies agreed within 0.13 meV per atom in nine of ten, but about one magnetic run in fifty ended in another state."}, "notes": ["A learned potential took the relaxation's first steps, and DFT finished it. No distortion of lower symmetry was looked for, except any that an order of spins or orbitals brings, so the crystal may be unstable against one.", "The hull is built from a list of measured and predicted phases of these elements, in the same method. Most of those were relaxed by a learned potential and then loosely by DFT, which in a few left the potential's cell as it was.", "The energies of the metals with a U, and of O₂, F₂ and Cl₂, each have a shift that is fitted to measured formation enthalpies.", "Our list of phases has no other structure of this formula, so none was compared.", "Its gap is called direct or indirect in the zone of the magnetic cell, which is twice as large as the crystal's primitive cell and folds its bands.", "In our tests on five chlorides and bromides, the gap in r²SCAN with a U was up to 1.5 eV too narrow.", "r²SCAN+U+rVV10 can choose the wrong magnetic order, or give one to a crystal that really has none."], "structure": {"cell": {"a": 7.621, "c": 18.052}, "sites": [["K", "6c", 0, 0, 0.2462], ["Mn", "3a", 0, 0, 0], ["Ge", "3b", 0, 0, 0.5], ["Br", "18f", 0.008, 0.4299, 0.7493]], "relaxed_in": "r²SCAN+U+rVV10 (U = 1.7 eV on Mn)", "before_relaxation": {"source": "a calculated one from the Alexandria database", "space_group": "R-3", "cell": {"a": 7.696, "c": 18.48}, "sites": [["K", "6c", 0, 0, 0.2456], ["Mn", "3a", 0, 0, 0], ["Ge", "3b", 0, 0, 0.5], ["Br", "18f", 0.01, 0.4362, 0.7488]]}}, "values": {"formation_energy_eV_per_atom": -1.325, "energy_above_hull_meV_per_atom": 42, "band_gap_eV": 2.68, "gap_is_direct": false, "least_direct_gap_eV": 2.74, "density_g_per_cm3": 3.76, "volume_Å3_per_atom": 30.26, "magnetic_order": "antiferromagnetic", "kind_of_order_is_decided_in_this_method": true, "net_moment_μB_per_formula_unit": 0.0, "dimensions_of_bonding": 3, "is_polar": false, "nearest_neighbours_Å": {"Mn–Br": 2.67, "Ge–Br": 2.77, "K–Br": 3.25}, "neighbours": {"K": "9 Br (3 at 3.25, 3 at 3.69 and 3 at 3.85 Å) [3 more Br at 4.38 Å]", "Mn": "6 Br at 2.67 Å [MnBr₆ octahedron]", "Ge": "6 Br at 2.77 Å [GeBr₆ octahedron]", "Br": "1 Mn at 2.67 Å, 1 Ge at 2.77 Å (Mn–Br–Ge 156°) and 3 K (1 at 3.25, 1 at 3.69 and 1 at 3.85 Å)"}, "lowest_mixture_of_other_formulas": [{"formula": "K3Ge2Br7", "space_group": "P2_1/c", "share_of_atoms": 0.6, "formation_energy_eV_per_atom": -1.308, "structure_is_by_analogy": true}, {"formula": "KMnBr3", "space_group": "Pnma", "share_of_atoms": 0.25, "formation_energy_eV_per_atom": -1.572, "structure_is_from": "the Materials Project"}, {"formula": "MnBr2", "space_group": "P-3m1", "share_of_atoms": 0.15, "formation_energy_eV_per_atom": -1.259, "structure_is_from": "the Materials Project"}], "energy_above_that_mixture_meV_per_atom": 42}, "notes_on_the_results": {"notes": ["Through its 6 Br, Mn shares corners with 6 Ge. Through its 6 Br, Ge shares corners with 6 Mn. That count leaves out K.", "The formation energy is relative to bcc K, Mn's fitted energy, diamond Ge and solid Br₂.", "Occupations of the d shells' natural orbitals, out of 1 for each spin, with U = 1.7 eV on Mn: Mn, majority 1.00 × 3, 0.99 × 2 and minority 0.10 × 2, 0.03 × 3."]}, "run_times": {"relaxation_and_ground_state": ["The learned potential PET-OMat, first guess at the structure, which DFT may not use (10 atoms): 5 s on 4 vCPUs (AMD EPYC).", "r²SCAN+U+rVV10 single point, 4 runs (10 atoms, spin-polarised): from 10 s (3×3×3 k-mesh) to 15 s (4×4×4 k-mesh, light settings) on 4 vCPUs (Intel Xeon), summing to 51 s.", "r²SCAN+U+rVV10 single point, 6 runs (spin-polarised): from 6 s (20 atoms, 25 k-points, light settings) to 21 s (20 atoms, 64 k-points) on 16 vCPUs (Intel Xeon), summing to 68 s.", "r²SCAN+U+rVV10 relaxation (10 atoms, 3×3×3 k-mesh, spin-polarised, 5 steps): 7 s on 16 vCPUs (Intel Xeon).", "r²SCAN+U+rVV10 single point with band energies, 2 runs (20 atoms, 64 k-points, spin-polarised): 36 s (bands at 72 k-points) and 43 s (bands at 89 k-points) on 16 vCPUs (Intel Xeon).", "Together these used 45 vCPU-minutes."]}}